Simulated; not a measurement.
{"film": "amorphous In–Ga–Zn oxide (In:Ga:Zn = 3:1:1)", "defect": "one added H", "method": "Plane-wave PAW DFT in VASP 6.6.1, with the potentials In_d, Ga_d_GW, Zn, O and H, at 450 eV, in a periodic amorphous cell of about 72 metal atoms, made self-consistent at the one k-point (¼, ¼, ¼). Each run begins with a rough one in PBEsol, which in a charged cell gives a BRMIX warning, as it starts from neutral atoms. Every run is a single point at a structure that r²SCAN relaxed in our DFT code, in a cell that a learned potential had quenched. A defect's structure is a minimum from a search about one site. It needn't be the lowest there, nor its charge the stable one. The cell has one defect for about 100 O, and a uniform background cancels any charge. Its O are matched to the perfect film's by the least movement, which also names any vacant site, and a distance from the defect is from the nearest of that site and its H. r²SCAN and LAK are meta-GGAs, and HSE06 is a screened hybrid. A shift is a core electron's binding energy, as XPS sees it, less its element's mean in the perfect cell. An initial-state shift has no hole, and is that of the depth of r²SCAN's 1s level, for the metals too. A shift with the hole comes from the cost in total energy of taking an electron from one atom's O 1s, In 3d, Ga 2p or Zn 2p shell and out of the cell, while the valence electrons relax, without spin, and the atoms and the other core electrons are held. That cost less the 1s level's depth is set against its mean over eight O, or two atoms of that metal, drawn at random from the perfect cell, and the difference is added to the initial-state shift. A defect's cell is aligned with the perfect one on the levels of the half of the atoms that lie furthest from the defect. The atoms described are any hydroxyl's O, the nearest metal to any H on metal and, where electrons are trapped, the nearby metal or pair of metals whose spheres gain most s electrons in r²SCAN. Beside an H, those must also match the metals that hold the electrons in our DFT code. If that leaves no O or no metal, the most changed one is added, which is that within 4 Å whose 1s level the defect moves most, up or down. In, Ga and Zn count as bonded to O within 2.65, 2.35 and 2.5 Å, and to H within 2.45, 2.2 and 2.25, and H to O within 1.3.", "film's_making": "The film is modelled by 8 cubic, periodic and stoichiometric cells of 168 atoms, with no surface and no hydrogen of their own. A learned potential cooled each from a melt, at 10 K/ps from 1,900 to 700 K, at no pressure. r²SCAN relaxed the cells to zero pressure, though a cube keeps a shear stress of about 1 GPa, and aged them: it put a vacancy (neutral, and +2) or a proton at each O, or a hydride beside each metal atom, relaxed, undid that and relaxed again, and kept any form that was over 0.04 eV lower with no O–O or metal–metal bond. A wider search can still find lower ones. A sputtered or ALD film isn't made so, and its structure may differ.", "known_errors": "An initial-state shift can have the wrong sign beside a defect: in our first 450 or so defects, r²SCAN's hole added 0.4 to 1.0 eV at a hydroxyl, and took 0.3 to 1.0 eV from a metal with trapped electrons, 0.2 ± 0.1 from a hydride's metal and 0.1 ± 0.2 from an O beside a vacancy. Beside a charged defect that was alone, with no free carriers, the shifts would be roughly 0.2 eV higher for each positive charge and lower for each negative one, which can be 100% of them, and that isn't added. The few drawn atoms leave the zero of the shifts with a hole unsure by about 0.04 eV, or 8% of a shift of 0.5 eV. In five defects' cells, a cutoff of 600 eV or four k-points moved r²SCAN's shifts by at most 0.01 eV, or 2% of their mean size. Between gases, such shifts were within about 5% of those of PySCF with all electrons, though each metal had only two or three gases. No larger cell was tried, and no second code has repeated a film.", "lab_check": "Against hydroxyls' measured O 1s shifts in eight crystalline hydroxides and oxyhydroxides, r²SCAN's were 14% (0.16 eV) off on average, mostly too small, which passes our bar of 25%. LAK's and HSE06's were 12% off. In amorphous InGaZnO₄, ZnGa₂O₄ and ZnAl₂O₄, seven separations of O 1s from a metal's line, less the same in that metal's own oxide, were 92% (0.23 eV) off in r²SCAN, which misses that bar, though the sources themselves scatter by 0.1 to 0.3 eV. The shifts of metal–metal bonds in GaSe and InSe had the right sign and were 33% too small, but are too few for a test. No shift at a vacancy or a hydride was checked.", "series": "XPS shifts: added H atoms in amorphous In–Ga–Zn oxide (In:Ga:Zn = 3:1:1)", "cell": {"name": "cell 8, site 108", "atoms_with_no_defect": "In42 Ga14 Zn14 O98", "side_Å": 12.97, "film's_density_g/cm³": 6.27}, "charge": "−1", "hydrogen_is": "H on metal", "atoms_within_4_Å_of_the_defect_or_described_below,_by_their_numbers_in_this_cell,_xyz_in_Å": "H 168: 0.00 0.00 0.00; In 22: 0.46 0.35 1.75; In 4: 1.15 -1.51 -0.71; O 155: -1.87 1.52 -0.34; O 150: 1.31 -1.69 1.40; O 77: 1.05 -0.30 -2.45; O 118: 1.58 2.12 1.18; O 86: -0.58 -2.75 -0.91; O 108: -1.19 1.49 2.50; O 84: 3.09 -0.39 -0.69; Ga 45: -0.37 0.62 -3.11; Zn 60: 2.97 1.50 0.03; O 92: -3.16 -1.14 -0.69; Ga 49: -3.10 0.68 -1.36; In 29: -0.96 3.30 -0.93; O 72: -0.62 -0.93 3.40; O 127: -2.12 -0.07 -2.94; In 26: -2.14 -2.17 -2.14; Zn 66: -2.78 2.18 1.25; O 88: -0.43 2.42 -2.85; In 16: 0.05 -2.79 2.65; Ga 50: 2.95 0.20 -2.58; O 81: 2.05 0.27 3.36; O 133: 2.93 1.97 -1.87", "about_this_form": ["This form came from a search for H on metal, which usually isn't the lowest at this charge: in r²SCAN a hydroxyl beside a metal–metal bond is often lower."], "atoms": [{"line": "O 1s of atom 150", "is": "the most changed O within 4 Å", "neighbours_(and_how_many_O_each_metal_has)": "In at 2.09 Å (6 O), In at 2.12 Å (5 O), In at 2.23 Å (5 O), In at 2.53 Å (5 O)", "from_the_defect_Å": 2.55, "in_the_perfect_film": "In at 2.03 Å (5 O), In at 2.05 Å (5 O), In at 2.11 Å (6 O)", "moved_from_there_Å": 0.76, "initial-state_shift_in_r²SCAN_eV": -0.56, "of_which_the_change_from_the_perfect_film_eV": -0.49, "shift_with_the_hole_eV": {"r²SCAN": -0.64, "LAK": -0.66, "HSE06": -0.65}}, {"line": "In 3d of atom 22", "is": "the nearest metal to an H on metal", "neighbours": "O at 2.14, 2.17, 2.23, 2.26 and 2.35 Å; H at 1.85 Å; nearest metal Zn at 3.11 Å", "from_the_defect_Å": 1.85, "in_the_perfect_film": "O at 2.03, 2.09, 2.09, 2.21 and 2.35 Å; nearest metal Zn at 3.01 Å", "moved_from_there_Å": 0.24, "initial-state_shift_in_r²SCAN_eV": 0.08, "of_which_the_change_from_the_perfect_film_eV": -0.07, "shift_with_the_hole_eV": {"r²SCAN": -0.06, "LAK": -0.07, "HSE06": -0.11}}], "other_atoms_within_4_Å": {"columns": "the atom (and its neighbours), its distance from the defect in Å, its initial-state shift in r²SCAN, and the change in that from the perfect film, in eV", "rows": ["In 4 (5 O and 1 H, was 5 O) 2.03 -0.49 -0.11", "O 155 (InGaZn) 2.43 -0.27 -0.27", "O 77 (InGa2) 2.68 0.14 -0.12", "O 118 (InZn2) 2.89 -0.38 -0.21", "O 86 (In3) 2.96 -0.19 -0.04", "O 108 (In2Zn2) 3.15 -0.11 -0.29", "O 84 (In2GaZn) 3.19 -0.40 -0.02", "Ga 45 (4 O) 3.19 0.28 0.03", "Zn 60 (4 O, was 5 O) 3.33 -0.22 0.04", "O 92 (In2Ga) 3.43 -0.11 -0.01", "Ga 49 (5 O) 3.46 0.08 -0.07", "In 29 (5 O) 3.56 -0.11 -0.08", "O 72 (In4) 3.58 0.08 -0.03", "O 127 (In2Ga2) 3.63 0.94 -0.01", "In 26 (5 O) 3.72 -0.11 0.00", "Zn 66 (4 O) 3.75 0.19 -0.14", "O 88 (In3Ga) 3.76 0.35 -0.01", "In 16 (6 O) 3.85 -0.19 -0.15", "Ga 50 (5 O) 3.92 -0.22 0.04", "O 81 (In3Ga) 3.94 0.49 -0.03", "O 133 (In2GaZn) 3.99 -0.35 -0.02"]}, "initial-state_shifts_in_r²SCAN_of_the_cell's_98_O": {"mean_change_from_the_perfect_film_of_the_13_within_4_Å_eV": -0.12, "greatest_eV": {"here": 0.94, "at_the_same_sites_in_the_perfect_film": 0.95}, "number_over_+0.8_eV": {"here": 2, "at_the_same_sites_in_the_perfect_film": 2}}, "rough_addition_to_the_shifts_beside_the_defect_if_it_were_alone,_with_no_background_or_free_carriers,_as_a_point_charge_in_the_film's_calculated_static_permittivity_eV": -0.19, "mean_seconds_for_one_hole_on_16_vCPUs,_with_the_last_two_starting_from_r²SCAN's_orbitals": {"the start in PBEsol": 278, "r²SCAN": 459, "LAK": 590, "HSE06": 3316}, "run_times": ["r²SCAN ground state, with core levels and field gradients, in VASP, 2 runs (168 to 169 atoms): 657 to 690 s each on 16 vCPUs (AMD EPYC, Intel Xeon).", "single points with a core hole in r²SCAN, then LAK, then HSE06, in VASP, 2 runs (169 atoms): 4,437 to 4,856 s each on 16 vCPUs (AMD EPYC).", "LAK ground state, with core levels and field gradients, in VASP (169 atoms): 904 s on 16 vCPUs (AMD EPYC).", "HSE06 ground state, with core levels and field gradients, in VASP (169 atoms): 3,122 s on 16 vCPUs (AMD EPYC)."]}